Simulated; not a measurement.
{"formula": "BaHgUBr6", "space_group": "P-31c", "property": "electric field gradients and quadrupole couplings", "method": {"name": "r²SCAN+rVV10", "program": "dft", "known_error": "These runs use the DFT code's usual PAW data, as the ground state did."}, "notes": ["The gradients are for atoms at rest. Vzz is the tensor's principal value of largest size. A coupling is the size of eQVzz/h, for the isotope's tabulated quadrupole moment Q (Stone, IAEA, INDC(NDS)-0833, 2021).", "Spin–orbit coupling is left out, which can move the gradients at and beside Hg and U. In our tests it moved some heavy elements' by next to nothing, and Bi's in Bi₂Se₃ by over half.", "We haven't compared a gradient at Hg with measurement, so the known error doesn't cover it.", "The gradients are those of the magnetic state, whose order, uneven filling of the orbitals or slight distortion can give a site a gradient or an asymmetry that the structure's symmetry forbids. Where it makes a site's atoms differ, the largest is given. An NQR line leaves out the hyperfine field of that order, which would split it.", "The remaining notes are on the crystal's structure and ground state.", "A partly filled 5f shell has several states in r²SCAN, and a calculation can end in one that is up to 0.1 eV per atom above the lowest, with another gap and another ranking of the magnetic orders.", "The ground state's moments on uranium are the spins alone, without the orbital moments that spin–orbit coupling brings. The real moments on uranium, and their order, may be quite different, or they may vanish.", "r²SCAN puts the filled 5f levels of uranium too high and the empty ones too low, so the real gap may be much wider than r²SCAN's, as it was by 1.5 to 2 eV in our tests of three dioxides.", "r²SCAN+rVV10 can choose the wrong magnetic order, or give one to a crystal that really has none."], "caution": "The crystal's structure or ground state is in some doubt; see the notes after the results.", "values": {"sites": {"Ba": {"Vzz_1e21_V_per_m2": 4.11, "asymmetry": 0.0, "isotope": "137Ba", "quadrupole_coupling_size_MHz": 23.5, "highest_NQR_line_MHz": 11.7}, "Hg": {"Vzz_1e21_V_per_m2": 1.37, "asymmetry": 0.0, "Vzz_axis": "along c", "isotope": "201Hg", "quadrupole_coupling_size_MHz": 12.8, "highest_NQR_line_MHz": 6.42}, "U": {"Vzz_1e21_V_per_m2": null}, "Br": {"Vzz_1e21_V_per_m2": 7.41, "asymmetry": 0.59, "isotope": "79Br", "quadrupole_coupling_size_MHz": 55.3, "highest_NQR_line_MHz": 29.2}}}, "structure": {"cell": {"a": 8.046, "c": 13.322}, "sites": [["Ba", "2c", "1/3", "2/3", 0.25], ["Hg", "2b", 0, 0, 0], ["U", "2d", "2/3", "1/3", 0.25], ["Br", "12i", 0.041, 0.4011, 0.6264]], "relaxed_in": "r²SCAN+rVV10", "starting_structure": "a calculated one from the Alexandria database"}, "ground_state": {"method": "r²SCAN+rVV10", "program": "dft", "energy_above_hull_meV_per_atom": 132, "magnetic_order": "ferromagnetic", "kind_of_order_is_decided_in_this_method": false}, "notes_on_the_results": {"notes": ["In 10²¹ V/m², Vzz comes out as +4.96 (asymmetry 0.00) at U. That isn't given as a value, since the f shell may be partly filled, and this calculation can't be relied on for which of its orbitals are filled.", "The remaining notes are on the crystal's structure and ground state.", "The crystal's relaxation moved far from the starting structure.", "The crystal's strongest bonds, judged by their lengths, formed layers before its relaxation, and now form a three-dimensional network.", "The magnetic order is undecided, since the lowest states are too close to rank with confidence. The spins lie 8.0 Å or more apart and hardly couple, so they would be paramagnetic at all but the lowest temperatures.", "The gap depends on the order: in r²SCAN+rVV10 and on the same k-points, another state, with opposed spins and no net moment, has a gap that is 0.05 eV wider.", "We don't give the band gap with spin–orbit coupling, which is in doubt."]}, "run_times": {"this_property": ["r²SCAN+rVV10 single point with electric field gradients (18 atoms, 100 k-points, spin-polarised): 62 s on 4 vCPUs (Intel Xeon)."]}}